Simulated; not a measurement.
{"formula": "CrU2Se6", "space_group": "P2_1/c", "property": "Bader charges", "method": {"name": "r²SCAN, with Bader's analysis of the density", "program": "our DFT code", "known_error": "In our tests on over 100 crystals, our DFT code's and VASP's mean charges of an element differed by 0.01 e in the median, and by about 0.3 e at most, in perchlorates, where our DFT code's match a calculation with all the electrons."}, "notes": ["Sites are numbered by element in the order of the structure's list, and are given only where an element's atoms differ by 0.05 e or more.", "A Bader charge is not an oxidation state: in a salt it's usually smaller, and in an alloy it also counts how the atoms share the space.", "Our own script averages the atoms' charges, and gives any maximum of the density on a bond between two like atoms of a non-metal or metalloid to those atoms.", "Electrons between the atoms, as in an electride, count as an atom's unless the density has a maximum there.", "The values leave out spin–orbit coupling.", "The remaining notes are on the crystal's structure and ground state.", "A partly filled 5f shell has several states in r²SCAN, and a calculation can end in one that is up to 0.1 eV per atom above the lowest, with another gap and another ranking of the magnetic orders.", "The ground state's moments on uranium are the spins alone, without the orbital moments that spin–orbit coupling brings. The real moments on uranium, and their order, may be quite different, or they may vanish.", "r²SCAN puts the filled 5f levels of uranium too high and the empty ones too low, which can close a gap, and then makes its magnetic order unreliable.", "Without a U, r²SCAN can turn an insulating sulfide or selenide with moments into a metal, as r²SCAN did GaV₄S₈ in our tests, though most such metals had no gap in HSE06 either.", "r²SCAN can give a metal moments that are too large, or that the real one lacks, and can choose the wrong order."], "values": {"mean_charges_e": {"Cr": 1.21, "U": 1.99, "Se": -0.87}, "charges_of_unlike_sites_e": {"Se1": -0.89, "Se2": -0.88, "Se3": -0.82}, "mean_basin_volumes_Å3": {"Cr": 10.3, "U": 19.7, "Se": 27.0}}, "structure": {"cell": {"a": 6.383, "b": 7.283, "c": 11.166, "beta": 125.24}, "sites": [["Cr", "2a", 0, 0, 0], ["U", "4e", 0.2021, 0.1235, 0.7534], ["Se", "4e", 0.0954, 0.1877, 0.4402], ["Se", "4e", 0.2736, 0.6733, 0.442], ["Se", "4e", 0.3958, 0.0342, 0.2545]], "relaxed_in": "r²SCAN", "starting_structure": "a calculated one from the Alexandria database"}, "ground_state": {"method": "r²SCAN", "program": "our DFT code", "energy_above_hull_meV_per_atom": 44, "magnetic_order": "ferromagnetic"}, "run_times": {"this_property": ["Our DFT code, r²SCAN single point with Bader charges (18 atoms, 240 k-points, spin-polarised): 2.5 min on 16 vCPUs (AMD EPYC)."]}}